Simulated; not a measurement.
{"material": "VSi₂ on 6H-SiC(0001)", "family": "contacts to silicon carbide", "design": {"semiconductor": "6H-SiC", "face": "(0001)", "contact": "VSi2"}, "name": "VSi₂ on 6H-SiC(0001)", "semiconductor": "6H-SiC", "semiconductor_face": "(0001)", "contact": "VSi2", "contact_structure": "CrSi₂ type", "contact_space_group": "P6_222", "spin": "none, so any magnetic order is left out", "terminating_element": null, "segregated_element": null, "method": "Periodic cells of alternating semiconductor and contact, each with two interfaces and its own orientation of the contact, which takes the strain. The learned potential PET-MAD chose each cell's endings and arrangement. Our DFT code then relaxed all but the semiconductor's middle in r²SCAN (PAW, 480 eV). A barrier joins r²SCAN's Fermi level to the bulk's HSE06 band edges through the electrostatic potential in that middle, with spin–orbit coupling in the valence edge. It is the named face's, and the interface energy is the mean of that face's and the opposite one's. The interface energy is against the bulk semiconductor and the strained contact, whose strain energy is the learned potential's, at the chemical potentials given, which are in the middle of any range that is left free, and against the pure element for any added atoms. That with no reservoir has each cell at the potentials that favour it least, of those that the two crystals allow. A relaxation has settled once its forces are under 0.12 eV/Å and the next step promises under 0.03 eV, or once they are under 0.35 eV/Å and two steps have gained under 0.03 eV.", "check_against_measurements": {"summary": "This method failed its comparison with measurements on such contacts. Against 8 published barriers of cleanly laid or reacted contacts on bare 6H-SiC, it was 0.39 eV off (root mean square), and 0.18 eV too high on average. Seven more, on oxygen-covered 3C-SiC, were 0.71 eV too low. Over all 15, the difference between two contacts was 0.51 eV off, which is worse than the 0.41 eV of predicting none, and had the right sign in only 12 of 23 pairs that differ by 0.2 eV or more. Most compounds, and interface energies, are unchecked. The calculated gaps are 0.11 to 0.14 eV under the measured ones in Hara's thesis (Kyoto University). So these values are this method's, and aren't known to be a real contact's.", "properties": {}}, "notes": ["on this polar face the barrier is rough, as the potential's slope in the semiconductor's middle is followed in a straight line to the face", "every interface is clean and at 0 K; the search lets the outer 3 to 4 Å of each crystal mix, which for a reactive metal can take up most or all of the contact, as that may be only 11 Å thick", "the search is short and can miss the lowest arrangement, and the barriers have no image lowering or band bending", "the k-mesh is shifted to leave out the zone's centre, so states at a band's very edge aren't sampled; a negative barrier means that the Fermi level lies in the band, and its size is rough", "VASP supplied the band edges' small steps from the k-mesh to the true extrema, and the spin–orbit shift", "the search could add or remove outer atoms, so the element that meets the contact needn't be the one that usually ends this face"], "electron_barrier_eV": 1.12, "hole_barrier_eV": 1.79, "hse06_band_gap_eV": 2.91, "interface_energy_J_per_m2": 2.46, "interface_energy_with_no_reservoir_J_per_m2": 2.54, "values_are": "means over the cells", "cells_without_a_result": 0, "barrier_standard_error_eV": 0.16, "barrier_standard_error_is": "from the 0.27 eV by which such a contact's cells usually scatter", "chemical_potentials_against_the_elements_eV": {"Si": -0.35, "C": -0.36, "V": -0.7}, "cells": [{"contact_face": "(0001)", "contact_strains_percent": [1.9, 1.9], "area_angstrom2": 73.8, "formula": "C82Si144V31", "electron_barrier_eV": 1.23, "hole_barrier_eV": 1.68, "interface_energy_J_per_m2": 2.58, "rough_electron_barrier_at_the_opposite_face_eV": 1.28, "k_mesh": [4, 4, 1], "largest_force_eV_per_angstrom": 0.266, "relaxation_settled": true, "thickest_mixed_layer_angstrom": 0.0, "contact_atoms": 94, "contact_atoms_over_3.6_angstrom_from_the_semiconductors": 70, "structure_from_the_learned_potential": {"lattice_angstrom": [[9.23, 0.0, 0.0], [-4.615, 7.993, 0.0], [-1.713, -2.291, 39.71]], "species": ["Si", "Si", "Si", "Si", "V", "Si", "V", "Si", "Si", "V", "V", "Si", "V", "V", "Si", "Si", "Si", "Si", "Si", "Si", "Si", "V", "C", "C", "C", "C", "C", "C", "C", "C", "C", "Si", "Si", "Si", "Si", "Si", "Si", "Si", "Si", "Si", "C", "C", "C", "C", "C", "C", "C", "C", "C", "Si", "Si", "Si", "Si", "Si", "Si", "Si", "Si", "Si", "C", "C", "C", "C", "C", "C", "C", "C", "C", "Si", "Si", "Si", "Si", "Si", "Si", "Si", "Si", "Si", "C", "C", "C", "C", "C", "C", "C", "C", "C", "Si", "Si", "Si", "Si", "Si", "Si", "Si", "Si", "Si", "C", "C", "C", "C", "C", "C", "C", "C", "C", "Si", "Si", "Si", "Si", "Si", "Si", "Si", "Si", "Si", "C", "C", "C", "C", "C", "C", "C", "C", "C", "Si", "Si", "Si", "Si", "Si", "Si", "Si", "Si", "Si", "C", "C", "C", "C", "C", "C", "C", "C", "C", "Si", "Si", "Si", "Si", "Si", "Si", "Si", "Si", "Si", "C", "C", "C", "C", "C", "C", "C", "C", "C", "Si", "Si", "Si", "Si", "Si", "Si", "Si", "Si", "Si", "C", "C", "C", "C", "C", "C", "C", "C", "C", "Si", "Si", "Si", "Si", "Si", "Si", "Si", "Si", "Si", "C", "V", "Si", "Si", "Si", "Si", "Si", "Si", "V", "V", "V", "Si", "Si", "V", "Si", "Si", "V", "Si", "Si", "Si", "Si", "V", "V", "Si", "Si", "Si", "Si", "Si", "Si", "V", "V", "V", "V", "Si", "Si", "Si", "Si", "Si", "Si", "Si", "Si", "Si", "Si", "Si", "Si", "V", "V", "V", "V", "Si", "Si", "Si", "Si", "V", "V", "V", "V", "Si", "Si", "Si", "Si", "Si", "Si", "Si", "Si", "V", "V", "V", "V", "Si", "Si", "Si", "Si"], "cartesian_positions_angstrom": [[5.48, 6.047, -14.441], [5.233, 3.448, -14.428], [3.085, 7.386, -14.414], [7.667, 2.11, -14.36], [0.666, 0.751, -14.335], [3.041, 2.071, -14.303], [5.394, 0.746, -14.289], [0.645, 6.084, -14.229], [0.778, 3.398, -14.252], [3.01, 4.786, -14.281], [-1.542, 4.741, -14.266], [-1.463, 7.418, -14.212], [4.399, 6.52, -12.433], [6.348, 3.009, -12.411], [1.954, 6.354, -12.301], [-0.516, 3.461, -12.28], [7.683, 0.765, -12.253], [3.968, 3.87, -12.229], [1.628, 0.226, -12.232], [-2.18, 5.975, -12.214], [4.317, 1.389, -12.217], [1.896, 2.618, -12.166], [0.067, 3.54, -10.444], [1.525, 6.241, -10.433], [3.098, 3.567, -10.41], [-1.579, 6.164, -10.396], [1.563, 0.906, -10.391], [4.578, 0.899, -10.382], [6.181, 3.517, -10.357], [7.686, 0.879, -10.342], [4.6, 6.235, -10.34], [-0.04, 7.1, -9.844], [1.571, 4.475, -9.806], [0.002, 1.759, -9.771], [-1.537, 4.404, -9.759], [4.664, 4.459, -9.756], [6.136, 1.769, -9.746], [3.081, 7.096, -9.734], [-3.101, 7.086, -9.732], [3.09, 1.791, -9.722], [-0.011, 7.103, -7.919], [1.542, 4.447, -7.904], [0.002, 1.776, -7.883], [-1.523, 4.429, -7.871], [4.619, 4.438, -7.859], [6.145, 1.765, -7.856], [-3.075, 7.11, -7.854], [3.065, 7.104, -7.851], [3.073, 1.786, -7.852], [0.003, 5.334, -7.255], [1.533, 2.673, -7.241], [1.522, 7.984, -7.239], [3.08, -0.001, -7.238], [7.688, 2.656, -7.236], [3.08, 5.326, -7.237], [-3.069, 5.324, -7.234], [9.225, -0.001, -7.23], [4.618, 2.668, -7.225], [-0.002, 0.001, -5.34], [7.691, 2.661, -5.344], [6.156, 5.328, -5.342], [-1.536, 7.994, -5.344], [1.534, 2.669, -5.349], [0.002, 5.33, -5.355], [1.531, 7.989, -5.344], [4.614, 2.665, -5.336], [3.075, 5.326, -5.344], [3.073, 7.104, -4.72], [6.152, 1.773, -4.718], [4.616, 4.441, -4.716], [-3.076, 7.106, -4.719], [-0.001, 1.777, -4.717], [-1.535, 4.44, -4.721], [-0.002, 7.103, -4.717], [3.075, 1.778, -4.719], [1.538, 4.442, -4.719], [3.077, 7.105, -2.831], [6.153, 1.776, -2.831], [4.615, 4.441, -2.831], [-3.077, 7.105, -2.831], [0.0, 1.776, -2.831], [-1.538, 4.441, -2.831], [0.0, 7.105, -2.831], [3.077, 1.776, -2.831], [1.538, 4.441, -2.831], [1.538, 6.217, -2.204], [4.615, 0.888, -2.204], [3.077, 3.553, -2.204], [4.615, 6.217, -2.204], [7.692, 0.888, -2.204], [6.153, 3.553, -2.204], [-1.538, 6.217, -2.204], [1.538, 0.888, -2.204], [0.0, 3.553, -2.204], [1.538, 6.217, -0.317], [4.615, 0.888, -0.317], [3.077, 3.553, -0.317], [4.615, 6.217, -0.317], [7.692, 0.888, -0.317], [6.153, 3.553, -0.317], [-1.538, 6.217, -0.317], [1.538, 0.888, -0.317], [0.0, 3.553, -0.317], [0.0, 0.0, 0.314], [7.692, 2.664, 0.314], [6.153, 5.329, 0.314], [-1.538, 7.993, 0.314], [1.538, 2.664, 0.314], [0.0, 5.329, 0.314], [1.538, 7.993, 0.314], [4.615, 2.664, 0.314], [3.077, 5.329, 0.314], [0.0, 0.0, 2.206], [7.692, 2.664, 2.206], [6.153, 5.329, 2.206], [-1.538, 7.993, 2.206], [1.538, 2.664, 2.206], [0.0, 5.329, 2.206], [1.538, 7.993, 2.206], [4.615, 2.664, 2.206], [3.077, 5.329, 2.206], [1.538, 6.217, 2.831], [4.615, 0.888, 2.831], [3.077, 3.553, 2.831], [4.615, 6.217, 2.831], [7.692, 0.888, 2.831], [6.153, 3.553, 2.831], [-1.538, 6.217, 2.831], [1.538, 0.888, 2.831], [0.0, 3.553, 2.831], [1.537, 6.213, 4.723], [4.612, 0.89, 4.725], [3.077, 3.554, 4.721], [4.612, 6.218, 4.719], [7.693, 0.89, 4.722], [6.156, 3.551, 4.722], [-1.536, 6.218, 4.72], [1.536, 0.89, 4.718], [0.0, 3.552, 4.719], [3.07, 7.107, 5.348], [6.154, 1.771, 5.355], [4.618, 4.442, 5.346], [-3.077, 7.106, 5.337], [0.002, 1.781, 5.35], [-1.535, 4.441, 5.346], [0.005, 7.107, 5.354], [3.07, 1.78, 5.347], [1.537, 4.434, 5.35], [-3.076, 7.111, 7.219], [3.064, 7.109, 7.235], [-1.531, 4.445, 7.234], [4.623, 4.445, 7.234], [6.154, 1.768, 7.246], [0.007, 7.108, 7.247], [3.061, 1.783, 7.241], [-0.0, 1.785, 7.247], [1.537, 4.427, 7.249], [4.606, 7.992, 7.844], [-3.06, 5.342, 7.85], [4.614, 2.657, 7.851], [-1.537, 7.996, 7.85], [3.073, 5.333, 7.851], [7.684, 2.67, 7.874], [0.007, 5.332, 7.871], [1.529, 2.66, 7.902], [1.538, 7.994, 7.923], [4.596, 7.992, 9.713], [4.604, 2.662, 9.724], [3.082, 5.319, 9.725], [-1.539, 7.996, 9.731], [-3.047, 5.359, 9.754], [7.676, 2.674, 9.763], [0.014, 5.335, 9.764], [1.537, 7.99, 9.855], [1.522, 2.651, 9.904], [4.639, 4.447, 10.281], [-3.092, 7.152, 10.353], [3.108, 1.749, 10.391], [-1.513, 4.452, 10.403], [1.555, 4.475, 10.412], [-0.066, 1.736, 10.418], [3.11, 7.078, 10.471], [-0.035, 7.098, 10.475], [6.134, 1.806, 10.492], [4.756, 4.475, 12.077], [1.328, 2.462, 12.708], [-3.239, 7.766, 12.704], [3.665, 1.092, 12.732], [8.212, 1.166, 12.752], [-1.029, 3.836, 12.767], [1.344, 5.14, 12.785], [1.364, 7.769, 12.866], [-0.912, 6.489, 12.931], [3.638, 6.48, 12.957], [5.916, 2.431, 12.978], [6.079, 5.298, 13.016], [3.496, 3.597, 13.02], [0.181, 0.462, 14.884], [0.178, 3.164, 14.888], [2.451, 1.75, 14.887], [4.777, 0.472, 14.959], [-2.122, 7.176, 14.938], [7.124, 1.759, 14.948], [0.193, 5.743, 14.957], [2.47, 7.148, 14.972], [2.45, 4.464, 14.982], [-2.101, 4.436, 14.99], [4.777, 5.782, 15.009], [4.798, 3.131, 15.018], [1.281, 3.788, 17.035], [-1.007, 7.802, 17.04], [5.93, 3.81, 17.067], [3.625, 7.813, 17.032], [-0.976, 2.454, 17.035], [-3.283, 6.46, 17.046], [3.618, 2.453, 17.04], [1.331, 6.46, 17.051], [1.349, 1.11, 17.016], [-0.946, 5.122, 17.05], [5.972, 1.114, 17.042], [3.648, 5.102, 17.068], [8.224, 1.112, 19.126], [5.92, 5.113, 19.137], [3.611, 1.111, 19.124], [1.304, 5.105, 19.127], [3.662, 3.794, 19.134], [1.355, 7.805, 19.13], [-0.954, 3.805, 19.128], [-3.261, 7.811, 19.123], [1.324, 2.456, 19.126], [-0.98, 6.457, 19.134], [5.948, 2.457, 19.135], [3.639, 6.458, 19.133], [0.162, 3.149, 21.215], [-2.142, 7.147, 21.217], [4.81, 3.164, 21.212], [2.485, 7.154, 21.213], [2.482, 4.455, 21.208], [4.788, 0.46, 21.21], [-2.127, 4.458, 21.226], [0.17, 0.458, 21.22], [2.468, 1.75, 21.203], [0.168, 5.752, 21.216], [7.108, 1.764, 21.223], [4.796, 5.764, 21.217], [1.309, 3.772, 23.276], [-0.996, 7.766, 23.295], [5.922, 3.827, 23.331], [3.602, 7.815, 23.316], [-0.976, 2.454, 23.335], [-3.29, 6.453, 23.315], [3.636, 2.453, 23.248], [1.324, 6.462, 23.288], [1.345, 1.105, 23.319], [-0.939, 5.09, 23.334], [5.959, 1.142, 23.294], [3.648, 5.134, 23.284]]}, "structure_relaxed_in_r2scan": {"lattice_angstrom": [[9.23, 0.0, 0.0], [-4.615, 7.993, 0.0], [-1.689, -2.304, 39.749]], "species": ["Si", "Si", "Si", "Si", "V", "Si", "V", "Si", "Si", "V", "V", "Si", "V", "V", "Si", "Si", "Si", "Si", "Si", "Si", "Si", "V", "C", "C", "C", "C", "C", "C", "C", "C", "C", "Si", "Si", "Si", "Si", "Si", "Si", "Si", "Si", "Si", "C", "C", "C", "C", "C", "C", "C", "C", "C", "Si", "Si", "Si", "Si", "Si", "Si", "Si", "Si", "Si", "C", "C", "C", "C", "C", "C", "C", "C", "C", "Si", "Si", "Si", "Si", "Si", "Si", "Si", "Si", "Si", "C", "C", "C", "C", "C", "C", "C", "C", "C", "Si", "Si", "Si", "Si", "Si", "Si", "Si", "Si", "Si", "C", "C", "C", "C", "C", "C", "C", "C", "C", "Si", "Si", "Si", "Si", "Si", "Si", "Si", "Si", "Si", "C", "C", "C", "C", "C", "C", "C", "C", "C", "Si", "Si", "Si", "Si", "Si", "Si", "Si", "Si", "Si", "C", "C", "C", "C", "C", "C", "C", "C", "C", "Si", "Si", "Si", "Si", "Si", "Si", "Si", "Si", "Si", "C", "C", "C", "C", "C", "C", "C", "C", "C", "Si", "Si", "Si", "Si", "Si", "Si", "Si", "Si", "Si", "C", "C", "C", "C", "C", "C", "C", "C", "C", "Si", "Si", "Si", "Si", "Si", "Si", "Si", "Si", "Si", "C", "V", "Si", "Si", "Si", "Si", "Si", "Si", "V", "V", "V", "Si", "Si", "V", "Si", "Si", "V", "Si", "Si", "Si", "Si", "V", "V", "Si", "Si", "Si", "Si", "Si", "Si", "V", "V", "V", "V", "Si", "Si", "Si", "Si", "Si", "Si", "Si", "Si", "Si", "Si", "Si", "Si", "V", "V", "V", "V", "Si", "Si", "Si", "Si", "V", "V", "V", "V", "Si", "Si", "Si", "Si", "Si", "Si", "Si", "Si", "V", "V", "V", "V", "Si", "Si", "Si", "Si"], "cartesian_positions_angstrom": [[5.47, 6.05, -14.479], [5.223, 3.436, -14.46], [3.05, 7.386, -14.433], [7.656, 2.099, -14.384], [0.605, 0.735, -14.32], [3.034, 2.075, -14.275], [5.425, 0.75, -14.287], [0.644, 6.082, -14.208], [0.76, 3.427, -14.249], [3.03, 4.825, -14.235], [-1.583, 4.689, -14.22], [-1.421, 7.402, -14.122], [4.418, 6.462, -12.468], [6.348, 3.142, -12.459], [1.964, 6.37, -12.291], [-0.482, 3.374, -12.257], [7.75, 0.762, -12.296], [3.952, 3.829, -12.197], [1.651, 0.24, -12.237], [-2.201, 5.982, -12.184], [4.372, 1.406, -12.213], [1.891, 2.612, -12.144], [0.06, 3.544, -10.423], [1.534, 6.245, -10.437], [3.096, 3.557, -10.408], [-1.572, 6.172, -10.388], [1.561, 0.896, -10.383], [4.585, 0.902, -10.387], [6.191, 3.535, -10.343], [7.684, 0.885, -10.375], [4.595, 6.224, -10.336], [-0.034, 7.1, -9.843], [1.568, 4.48, -9.804], [-0.001, 1.757, -9.768], [-1.534, 4.414, -9.747], [4.671, 4.459, -9.748], [6.147, 1.787, -9.757], [3.09, 7.097, -9.747], [-3.104, 7.079, -9.73], [3.096, 1.778, -9.714], [-0.009, 7.105, -7.917], [1.546, 4.45, -7.902], [-0.003, 1.774, -7.88], [-1.521, 4.433, -7.861], [4.616, 4.436, -7.856], [6.146, 1.765, -7.862], [-3.076, 7.109, -7.852], [3.063, 7.11, -7.857], [3.071, 1.784, -7.848], [0.007, 5.336, -7.254], [1.532, 2.675, -7.245], [1.523, 7.987, -7.242], [3.08, -0.003, -7.24], [7.686, 2.657, -7.238], [3.079, 5.332, -7.239], [-3.071, 5.324, -7.235], [9.222, -0.002, -7.233], [4.618, 2.666, -7.227], [-0.003, 0.001, -5.341], [7.69, 2.661, -5.344], [6.156, 5.328, -5.342], [-1.536, 7.994, -5.346], [1.533, 2.669, -5.35], [0.003, 5.332, -5.353], [1.53, 7.991, -5.345], [4.614, 2.664, -5.338], [3.076, 5.328, -5.344], [3.072, 7.105, -4.72], [6.151, 1.773, -4.718], [4.615, 4.441, -4.718], [-3.076, 7.106, -4.72], [-0.002, 1.777, -4.718], [-1.535, 4.44, -4.722], [-0.001, 7.104, -4.718], [3.075, 1.777, -4.721], [1.538, 4.444, -4.72], [3.077, 7.105, -2.831], [6.153, 1.776, -2.831], [4.615, 4.441, -2.831], [-3.077, 7.105, -2.831], [0.0, 1.776, -2.831], [-1.538, 4.441, -2.831], [0.0, 7.105, -2.831], [3.077, 1.776, -2.831], [1.538, 4.441, -2.831], [1.538, 6.217, -2.204], [4.615, 0.888, -2.204], [3.077, 3.553, -2.204], [4.615, 6.217, -2.204], [7.692, 0.888, -2.204], [6.153, 3.553, -2.204], [-1.538, 6.217, -2.204], [1.538, 0.888, -2.204], [0.0, 3.553, -2.204], [1.538, 6.217, -0.317], [4.615, 0.888, -0.317], [3.077, 3.553, -0.317], [4.615, 6.217, -0.317], [7.692, 0.888, -0.317], [6.153, 3.553, -0.317], [-1.538, 6.217, -0.317], [1.538, 0.888, -0.317], [0.0, 3.553, -0.317], [0.0, 0.0, 0.314], [7.692, 2.664, 0.314], [6.153, 5.329, 0.314], [-1.538, 7.993, 0.314], [1.538, 2.664, 0.314], [0.0, 5.329, 0.314], [1.538, 7.993, 0.314], [4.615, 2.664, 0.314], [3.077, 5.329, 0.314], [0.0, 0.0, 2.206], [7.692, 2.664, 2.206], [6.153, 5.329, 2.206], [-1.538, 7.993, 2.206], [1.538, 2.664, 2.206], [0.0, 5.329, 2.206], [1.538, 7.993, 2.206], [4.615, 2.664, 2.206], [3.077, 5.329, 2.206], [1.538, 6.217, 2.831], [4.615, 0.888, 2.831], [3.077, 3.553, 2.831], [4.615, 6.217, 2.831], [7.692, 0.888, 2.831], [6.153, 3.553, 2.831], [-1.538, 6.217, 2.831], [1.538, 0.888, 2.831], [0.0, 3.553, 2.831], [1.532, 6.217, 4.721], [4.61, 0.892, 4.726], [3.074, 3.558, 4.72], [4.609, 6.221, 4.717], [7.688, 0.892, 4.72], [6.153, 3.553, 4.721], [-1.539, 6.222, 4.719], [1.534, 0.893, 4.714], [-0.003, 3.556, 4.715], [3.065, 7.109, 5.346], [6.151, 1.775, 5.356], [4.616, 4.446, 5.344], [-3.081, 7.11, 5.336], [-0.003, 1.785, 5.342], [-1.539, 4.446, 5.346], [-0.001, 7.11, 5.357], [3.067, 1.783, 5.345], [1.532, 4.44, 5.348], [-3.086, 7.118, 7.215], [3.054, 7.111, 7.228], [-1.537, 4.451, 7.235], [4.619, 4.45, 7.229], [6.148, 1.775, 7.248], [-0.003, 7.116, 7.255], [3.058, 1.788, 7.238], [-0.009, 1.79, 7.231], [1.527, 4.439, 7.244], [4.592, 8.0, 7.832], [-3.067, 5.35, 7.852], [4.606, 2.667, 7.857], [-1.55, 8.005, 7.857], [3.069, 5.335, 7.849], [7.681, 2.675, 7.872], [-0.002, 5.342, 7.88], [1.519, 2.668, 7.883], [1.533, 8.0, 7.926], [4.572, 8.003, 9.687], [4.594, 2.677, 9.73], [3.078, 5.32, 9.72], [-1.561, 8.016, 9.742], [-3.054, 5.376, 9.755], [7.675, 2.687, 9.757], [0.009, 5.349, 9.788], [1.533, 8.004, 9.86], [1.503, 2.665, 9.872], [4.633, 4.459, 10.289], [-3.129, 7.18, 10.344], [3.086, 1.778, 10.387], [-1.523, 4.459, 10.406], [1.557, 4.48, 10.413], [-0.076, 1.732, 10.399], [3.108, 7.074, 10.478], [-0.046, 7.133, 10.486], [6.128, 1.825, 10.501], [4.764, 4.497, 12.09], [1.371, 2.445, 12.663], [-3.169, 7.786, 12.668], [3.734, 1.035, 12.711], [8.203, 1.145, 12.728], [-1.004, 3.825, 12.773], [1.36, 5.134, 12.782], [1.386, 7.723, 12.901], [-0.887, 6.454, 12.967], [3.656, 6.409, 12.961], [5.938, 2.465, 12.966], [6.138, 5.281, 13.002], [3.519, 3.578, 13.015], [0.194, 0.416, 14.852], [0.214, 3.137, 14.89], [2.49, 1.706, 14.872], [4.804, 0.425, 14.98], [-2.1, 7.153, 14.943], [7.147, 1.715, 14.944], [0.212, 5.707, 14.97], [2.499, 7.134, 14.985], [2.482, 4.469, 14.987], [-2.087, 4.385, 15.003], [4.814, 5.753, 15.012], [4.82, 3.099, 15.024], [1.301, 3.768, 17.035], [-0.996, 7.781, 17.052], [5.94, 3.782, 17.078], [3.648, 7.794, 17.036], [-0.953, 2.448, 17.03], [-3.256, 6.434, 17.051], [3.624, 2.431, 17.043], [1.35, 6.443, 17.051], [1.366, 1.097, 17.012], [-0.929, 5.103, 17.061], [6.0, 1.097, 17.053], [3.676, 5.083, 17.068], [8.234, 1.092, 19.141], [5.924, 5.096, 19.152], [3.619, 1.09, 19.137], [1.312, 5.086, 19.138], [3.683, 3.781, 19.144], [1.381, 7.786, 19.143], [-0.934, 3.792, 19.14], [-3.244, 7.799, 19.137], [1.341, 2.44, 19.134], [-0.97, 6.436, 19.146], [5.963, 2.436, 19.149], [3.658, 6.442, 19.143], [0.175, 3.136, 21.235], [-2.133, 7.128, 21.248], [4.824, 3.166, 21.238], [2.5, 7.154, 21.235], [2.5, 4.436, 21.226], [4.797, 0.447, 21.225], [-2.117, 4.44, 21.244], [0.187, 0.438, 21.253], [2.487, 1.719, 21.222], [0.18, 5.724, 21.24], [7.123, 1.75, 21.249], [4.816, 5.743, 21.246], [1.323, 3.757, 23.303], [-0.979, 7.743, 23.316], [5.938, 3.812, 23.381], [3.605, 7.812, 23.36], [-0.954, 2.446, 23.377], [-3.293, 6.432, 23.38], [3.642, 2.438, 23.261], [1.347, 6.445, 23.296], [1.36, 1.096, 23.357], [-0.92, 5.062, 23.372], [5.967, 1.132, 23.313], [3.663, 5.125, 23.312]]}}, {"contact_face": "(0001)", "contact_strains_percent": [3.7, 3.7], "area_angstrom2": 57.4, "formula": "C63Si117V25", "electron_barrier_eV": 1.1, "hole_barrier_eV": 1.8, "interface_energy_J_per_m2": 2.42, "rough_electron_barrier_at_the_opposite_face_eV": 1.48, "k_mesh": [4, 4, 1], "largest_force_eV_per_angstrom": 0.107, "relaxation_settled": true, "thickest_mixed_layer_angstrom": 0.0, "contact_atoms": 79, "contact_atoms_over_3.6_angstrom_from_the_semiconductors": 63, "structure_from_the_learned_potential": {"lattice_angstrom": [[-1.538, -7.993, 0.0], [6.153, -5.329, 0.0], [-0.748, 4.892, 41.538]], "species": ["Si", "Si", "V", "V", "Si", "Si", "V", "Si", "Si", "V", "Si", "Si", "Si", "Si", "Si", "Si", "C", "C", "C", "C", "C", "C", "C", "Si", "Si", "Si", "Si", "Si", "Si", "Si", "C", "C", "C", "C", "C", "C", "C", "Si", "Si", "Si", "Si", "Si", "Si", "Si", "C", "C", "C", "C", "C", "C", "C", "Si", "Si", "Si", "Si", "Si", "Si", "Si", "C", "C", "C", "C", "C", "C", "C", "Si", "Si", "Si", "Si", "Si", "Si", "Si", "C", "C", "C", "C", "C", "C", "C", "Si", "Si", "Si", "Si", "Si", "Si", "Si", "C", "C", "C", "C", "C", "C", "C", "Si", "Si", "Si", "Si", "Si", "Si", "Si", "C", "C", "C", "C", "C", "C", "C", "Si", "Si", "Si", "Si", "Si", "Si", "Si", "C", "C", "C", "C", "C", "C", "C", "Si", "Si", "Si", "Si", "Si", "Si", "Si", "C", "C", "C", "C", "C", "C", "C", "Si", "Si", "Si", "Si", "Si", "Si", "Si", "V", "Si", "Si", "Si", "Si", "Si", "Si", "V", "V", "V", "Si", "Si", "V", "Si", "V", "Si", "Si", "Si", "Si", "Si", "Si", "V", "V", "V", "Si", "Si", "Si", "Si", "Si", "Si", "Si", "Si", "Si", "V", "V", "V", "V", "V", "V", "Si", "Si", "Si", "Si", "Si", "Si", "Si", "Si", "Si", "V", "V", "V", "Si", "Si", "Si", "Si", "Si", "Si", "Si", "Si", "Si", "V", "V", "V"], "cartesian_positions_angstrom": [[3.304, -10.196, -14.422], [-0.268, -3.991, -14.423], [3.884, -7.494, -14.366], [-0.838, -6.677, -14.368], [0.322, -1.19, -14.243], [4.262, -4.98, -14.237], [2.286, -3.084, -14.189], [1.834, -5.786, -14.203], [1.22, -8.375, -14.192], [4.6, -9.759, -12.444], [-0.294, -2.325, -12.288], [3.359, -11.881, -12.259], [1.954, -9.856, -12.209], [1.126, -4.361, -12.197], [-0.066, -6.449, -12.177], [3.115, -7.735, -12.174], [-0.014, -1.789, -10.458], [4.637, -4.439, -10.433], [0.011, -7.073, -10.397], [3.05, -7.14, -10.383], [1.542, -9.788, -10.361], [1.545, -4.423, -10.346], [4.61, -9.764, -10.305], [-0.008, -8.881, -9.851], [4.609, -6.221, -9.835], [3.085, -3.56, -9.763], [1.546, -6.21, -9.755], [4.619, -11.519, -9.73], [-0.024, -3.558, -9.718], [3.088, -8.913, -9.696], [-0.008, -8.881, -7.926], [4.611, -6.218, -7.919], [3.086, -3.558, -7.875], [1.54, -6.217, -7.872], [4.615, -11.554, -7.849], [0.004, -3.543, -7.844], [3.067, -8.882, -7.829], [-0.003, -0.011, -7.255], [1.546, -2.657, -7.246], [3.081, -5.333, -7.244], [1.523, -7.995, -7.24], [4.612, -7.986, -7.232], [0.002, -5.328, -7.228], [3.078, -10.664, -7.219], [3.076, -10.661, -5.334], [1.529, -7.994, -5.346], [0.0, -5.329, -5.339], [4.613, -7.988, -5.341], [3.078, -5.331, -5.35], [1.542, -2.66, -5.35], [-0.002, -0.007, -5.355], [3.076, -3.554, -4.718], [-0.003, -8.882, -4.718], [4.616, -11.551, -4.72], [3.074, -8.88, -4.72], [1.539, -6.218, -4.719], [0.001, -3.55, -4.721], [4.615, -6.216, -4.717], [3.077, -3.553, -2.831], [0.0, -8.882, -2.831], [4.615, -11.546, -2.831], [3.077, -8.882, -2.831], [1.538, -6.217, -2.831], [0.0, -3.553, -2.831], [4.615, -6.217, -2.831], [1.538, -4.441, -2.204], [0.0, -1.776, -2.204], [4.615, -4.441, -2.204], [1.538, -9.77, -2.204], [0.0, -7.105, -2.204], [4.615, -9.77, -2.204], [3.077, -7.105, -2.204], [1.538, -4.441, -0.317], [0.0, -1.776, -0.317], [4.615, -4.441, -0.317], [1.538, -9.77, -0.317], [0.0, -7.105, -0.317], [4.615, -9.77, -0.317], [3.077, -7.105, -0.317], [3.077, -10.658, 0.314], [1.538, -7.993, 0.314], [0.0, -5.329, 0.314], [4.615, -7.993, 0.314], [3.077, -5.329, 0.314], [1.538, -2.664, 0.314], [0.0, 0.0, 0.314], [3.077, -10.658, 2.206], [1.538, -7.993, 2.206], [0.0, -5.329, 2.206], [4.615, -7.993, 2.206], [3.077, -5.329, 2.206], [1.538, -2.664, 2.206], [0.0, 0.0, 2.206], [1.538, -4.441, 2.831], [0.0, -1.776, 2.831], [4.615, -4.441, 2.831], [1.538, -9.77, 2.831], [0.0, -7.105, 2.831], [4.615, -9.77, 2.831], [3.077, -7.105, 2.831], [1.539, -4.44, 4.717], [0.0, -1.774, 4.721], [4.615, -4.441, 4.721], [1.535, -9.766, 4.724], [-0.0, -7.104, 4.721], [4.613, -9.773, 4.723], [3.081, -7.105, 4.724], [3.077, -3.552, 5.343], [-0.004, -8.876, 5.352], [4.613, -11.552, 5.351], [3.076, -8.882, 5.35], [1.541, -6.217, 5.342], [-0.001, -3.552, 5.338], [4.62, -6.215, 5.354], [-0.0, -3.549, 7.221], [1.539, -6.215, 7.227], [3.077, -3.552, 7.229], [3.076, -8.881, 7.238], [4.609, -11.556, 7.252], [-0.007, -8.87, 7.253], [4.624, -6.214, 7.258], [-0.002, -5.323, 7.839], [1.54, -2.662, 7.844], [3.074, -5.329, 7.857], [4.617, -8.0, 7.869], [1.543, -7.986, 7.871], [3.07, -10.656, 7.872], [-0.001, 0.001, 7.907], [-0.008, -5.31, 9.719], [1.548, -2.666, 9.728], [3.06, -5.335, 9.751], [4.622, -8.005, 9.757], [1.54, -7.981, 9.763], [3.068, -10.661, 9.764], [-0.001, -0.003, 9.913], [0.034, -3.546, 10.383], [1.501, -6.187, 10.384], [3.06, -3.573, 10.398], [4.623, -11.497, 10.404], [0.044, -8.908, 10.407], [4.568, -6.249, 10.414], [3.077, -8.882, 10.473], [-1.538, -7.979, 12.59], [1.127, -7.011, 12.703], [-0.518, -2.753, 12.708], [0.59, -9.613, 12.701], [4.019, -3.48, 12.711], [3.661, -6.278, 12.714], [4.976, -10.665, 12.72], [1.567, -4.394, 12.777], [3.079, -8.862, 12.947], [-0.001, -6.185, 14.768], [3.612, -12.399, 14.746], [0.996, -0.878, 14.749], [4.637, -7.088, 14.813], [0.536, -3.484, 14.784], [1.531, -10.613, 14.813], [2.58, -5.319, 14.783], [2.026, -7.912, 14.858], [4.127, -9.786, 14.864], [4.849, -11.949, 16.852], [1.775, -3.064, 16.877], [3.332, -7.507, 16.889], [0.758, -8.408, 16.872], [3.854, -4.854, 16.86], [-0.752, -3.966, 16.875], [-0.218, -1.317, 16.874], [1.305, -5.752, 16.86], [2.827, -10.199, 16.894], [3.567, -6.189, 18.944], [5.109, -10.642, 18.939], [0.492, -9.747, 18.948], [1.055, -7.063, 18.938], [2.596, -11.516, 18.947], [-0.485, -2.625, 18.948], [-1.534, -7.963, 18.945], [1.545, -4.412, 18.949], [3.082, -8.852, 18.957], [4.617, -7.078, 21.017], [0.004, -6.189, 21.018], [1.543, -10.629, 21.016], [3.607, -12.38, 21.019], [0.519, -3.499, 21.022], [2.052, -7.938, 21.016], [-0.512, -8.876, 21.022], [2.555, -5.328, 21.021], [4.109, -9.768, 21.017], [4.862, -11.939, 23.101], [1.786, -3.061, 23.082], [3.31, -7.516, 23.079], [0.776, -8.403, 23.099], [3.85, -4.857, 23.075], [-0.769, -3.976, 23.099], [-0.24, -1.327, 23.086], [1.298, -5.768, 23.105], [2.851, -10.192, 23.081], [3.585, -6.204, 25.114], [5.118, -10.653, 25.218], [0.474, -9.743, 25.154], [1.044, -7.057, 25.22], [2.578, -11.505, 25.116], [-0.462, -2.64, 25.157], [-1.516, -7.987, 25.158], [1.526, -4.393, 25.16], [3.081, -8.854, 25.172]]}, "structure_relaxed_in_r2scan": {"lattice_angstrom": [[-1.538, -7.993, 0.0], [6.153, -5.329, 0.0], [-0.753, 4.902, 41.583]], "species": ["Si", "Si", "V", "V", "Si", "Si", "V", "Si", "Si", "V", "Si", "Si", "Si", "Si", "Si", "Si", "C", "C", "C", "C", "C", "C", "C", "Si", "Si", "Si", "Si", "Si", "Si", "Si", "C", "C", "C", "C", "C", "C", "C", "Si", "Si", "Si", "Si", "Si", "Si", "Si", "C", "C", "C", "C", "C", "C", "C", "Si", "Si", "Si", "Si", "Si", "Si", "Si", "C", "C", "C", "C", "C", "C", "C", "Si", "Si", "Si", "Si", "Si", "Si", "Si", "C", "C", "C", "C", "C", "C", "C", "Si", "Si", "Si", "Si", "Si", "Si", "Si", "C", "C", "C", "C", "C", "C", "C", "Si", "Si", "Si", "Si", "Si", "Si", "Si", "C", "C", "C", "C", "C", "C", "C", "Si", "Si", "Si", "Si", "Si", "Si", "Si", "C", "C", "C", "C", "C", "C", "C", "Si", "Si", "Si", "Si", "Si", "Si", "Si", "C", "C", "C", "C", "C", "C", "C", "Si", "Si", "Si", "Si", "Si", "Si", "Si", "V", "Si", "Si", "Si", "Si", "Si", "Si", "V", "V", "V", "Si", "Si", "V", "Si", "V", "Si", "Si", "Si", "Si", "Si", "Si", "V", "V", "V", "Si", "Si", "Si", "Si", "Si", "Si", "Si", "Si", "Si", "V", "V", "V", "V", "V", "V", "Si", "Si", "Si", "Si", "Si", "Si", "Si", "Si", "Si", "V", "V", "V", "Si", "Si", "Si", "Si", "Si", "Si", "Si", "Si", "Si", "V", "V", "V"], "cartesian_positions_angstrom": [[3.32, -10.209, -14.434], [-0.26, -3.984, -14.435], [3.899, -7.512, -14.378], [-0.837, -6.674, -14.383], [0.354, -1.203, -14.223], [4.248, -4.986, -14.222], [2.296, -3.1, -14.183], [1.812, -5.8, -14.164], [1.248, -8.38, -14.146], [4.608, -9.763, -12.452], [-0.314, -2.296, -12.252], [3.378, -11.913, -12.236], [1.986, -9.882, -12.208], [1.109, -4.322, -12.2], [-0.066, -6.428, -12.178], [3.118, -7.744, -12.177], [-0.02, -1.777, -10.437], [4.64, -4.442, -10.416], [0.011, -7.07, -10.405], [3.049, -7.136, -10.39], [1.543, -9.784, -10.368], [1.538, -4.417, -10.355], [4.611, -9.762, -10.279], [-0.006, -8.875, -9.853], [4.605, -6.219, -9.82], [3.081, -3.557, -9.768], [1.544, -6.206, -9.764], [4.623, -11.513, -9.725], [-0.03, -3.555, -9.716], [3.092, -8.909, -9.701], [-0.006, -8.878, -7.923], [4.607, -6.22, -7.905], [3.085, -3.557, -7.875], [1.538, -6.214, -7.874], [4.614, -11.557, -7.843], [0.004, -3.541, -7.84], [3.063, -8.882, -7.828], [-0.003, -0.012, -7.255], [1.545, -2.655, -7.251], [3.078, -5.331, -7.248], [1.523, -7.993, -7.245], [4.609, -7.988, -7.234], [0.0, -5.326, -7.233], [3.076, -10.662, -7.225], [3.076, -10.661, -5.335], [1.528, -7.991, -5.346], [0.001, -5.328, -5.34], [4.612, -7.989, -5.34], [3.078, -5.331, -5.348], [1.544, -2.66, -5.349], [-0.002, -0.008, -5.352], [3.077, -3.553, -4.721], [-0.002, -8.882, -4.72], [4.616, -11.55, -4.723], [3.072, -8.88, -4.723], [1.538, -6.217, -4.721], [0.001, -3.549, -4.724], [4.614, -6.217, -4.72], [3.077, -3.553, -2.831], [0.0, -8.882, -2.831], [4.615, -11.546, -2.831], [3.077, -8.882, -2.831], [1.538, -6.217, -2.831], [0.0, -3.553, -2.831], [4.615, -6.217, -2.831], [1.538, -4.441, -2.204], [0.0, -1.776, -2.204], [4.615, -4.441, -2.204], [1.538, -9.77, -2.204], [0.0, -7.105, -2.204], [4.615, -9.77, -2.204], [3.077, -7.105, -2.204], [1.538, -4.441, -0.317], [0.0, -1.776, -0.317], [4.615, -4.441, -0.317], [1.538, -9.77, -0.317], [0.0, -7.105, -0.317], [4.615, -9.77, -0.317], [3.077, -7.105, -0.317], [3.077, -10.658, 0.314], [1.538, -7.993, 0.314], [0.0, -5.329, 0.314], [4.615, -7.993, 0.314], [3.077, -5.329, 0.314], [1.538, -2.664, 0.314], [0.0, 0.0, 0.314], [3.077, -10.658, 2.206], [1.538, -7.993, 2.206], [0.0, -5.329, 2.206], [4.615, -7.993, 2.206], [3.077, -5.329, 2.206], [1.538, -2.664, 2.206], [0.0, 0.0, 2.206], [1.538, -4.441, 2.831], [0.0, -1.776, 2.831], [4.615, -4.441, 2.831], [1.538, -9.77, 2.831], [0.0, -7.105, 2.831], [4.615, -9.77, 2.831], [3.077, -7.105, 2.831], [1.537, -4.439, 4.715], [-0.003, -1.773, 4.717], [4.611, -4.44, 4.719], [1.533, -9.767, 4.723], [-0.002, -7.102, 4.718], [4.611, -9.773, 4.72], [3.078, -7.104, 4.722], [3.074, -3.552, 5.345], [-0.008, -8.875, 5.346], [4.61, -11.551, 5.347], [3.074, -8.882, 5.348], [1.539, -6.215, 5.341], [-0.004, -3.551, 5.334], [4.616, -6.213, 5.351], [-0.006, -3.547, 7.211], [1.536, -6.216, 7.225], [3.071, -3.552, 7.233], [3.072, -8.883, 7.234], [4.608, -11.552, 7.243], [-0.013, -8.871, 7.239], [4.614, -6.211, 7.251], [-0.005, -5.318, 7.834], [1.531, -2.66, 7.842], [3.066, -5.329, 7.869], [4.612, -7.996, 7.864], [1.534, -7.991, 7.866], [3.07, -10.658, 7.877], [-0.006, 0.002, 7.897], [-0.01, -5.303, 9.713], [1.538, -2.655, 9.725], [3.053, -5.337, 9.774], [4.616, -7.999, 9.744], [1.532, -7.987, 9.745], [3.069, -10.664, 9.766], [-0.006, 0.003, 9.876], [0.02, -3.532, 10.369], [1.482, -6.211, 10.378], [3.061, -3.556, 10.402], [4.629, -11.495, 10.394], [0.035, -8.897, 10.403], [4.574, -6.25, 10.424], [3.07, -8.876, 10.5], [-1.546, -8.004, 12.529], [1.143, -7.014, 12.673], [-0.496, -2.736, 12.678], [0.638, -9.66, 12.66], [4.02, -3.457, 12.726], [3.663, -6.322, 12.721], [4.927, -10.672, 12.693], [1.624, -4.372, 12.745], [3.072, -8.872, 12.933], [0.008, -6.176, 14.746], [3.624, -12.4, 14.742], [1.01, -0.89, 14.71], [4.649, -7.111, 14.821], [0.541, -3.495, 14.754], [1.539, -10.608, 14.828], [2.589, -5.342, 14.771], [2.043, -7.897, 14.849], [4.12, -9.787, 14.862], [4.849, -11.948, 16.849], [1.765, -3.055, 16.877], [3.33, -7.495, 16.887], [0.759, -8.412, 16.877], [3.862, -4.855, 16.871], [-0.739, -3.975, 16.877], [-0.19, -1.322, 16.864], [1.318, -5.766, 16.851], [2.842, -10.214, 16.898], [3.557, -6.198, 18.954], [5.1, -10.65, 18.945], [0.484, -9.756, 18.957], [1.074, -7.058, 18.942], [2.614, -11.512, 18.959], [-0.466, -2.618, 18.952], [-1.527, -7.965, 18.953], [1.544, -4.416, 18.952], [3.087, -8.852, 18.96], [4.621, -7.079, 21.032], [0.008, -6.19, 21.034], [1.547, -10.629, 21.035], [3.611, -12.366, 21.042], [0.525, -3.485, 21.039], [2.054, -7.925, 21.035], [-0.509, -8.894, 21.042], [2.559, -5.341, 21.041], [4.114, -9.783, 21.033], [4.86, -11.924, 23.135], [1.788, -3.047, 23.112], [3.304, -7.512, 23.113], [0.778, -8.397, 23.133], [3.854, -4.857, 23.112], [-0.764, -3.981, 23.132], [-0.237, -1.34, 23.113], [1.307, -5.782, 23.136], [2.864, -10.195, 23.113], [3.565, -6.21, 25.149], [5.106, -10.654, 25.26], [0.45, -9.744, 25.195], [1.06, -7.054, 25.26], [2.603, -11.496, 25.15], [-0.432, -2.637, 25.197], [-1.52, -8.007, 25.188], [1.535, -4.372, 25.191], [3.084, -8.853, 25.241]]}}, {"contact_face": "(0001)", "contact_strains_percent": [3.7, 3.7], "area_angstrom2": 57.4, "formula": "C63Si116V26", "electron_barrier_eV": 1.01, "hole_barrier_eV": 1.89, "interface_energy_J_per_m2": 2.39, "rough_electron_barrier_at_the_opposite_face_eV": 1.63, "k_mesh": [4, 4, 1], "largest_force_eV_per_angstrom": 0.11, "relaxation_settled": true, "thickest_mixed_layer_angstrom": 0.0, "contact_atoms": 79, "contact_atoms_over_3.6_angstrom_from_the_semiconductors": 63, "structure_from_the_learned_potential": {"lattice_angstrom": [[-1.538, 7.993, 0.0], [-6.153, -5.329, 0.0], [-0.615, -1.435, 41.526]], "species": ["Si", "Si", "V", "Si", "V", "Si", "Si", "Si", "V", "V", "V", "Si", "Si", "Si", "Si", "Si", "C", "C", "C", "C", "C", "C", "C", "Si", "Si", "Si", "Si", "Si", "Si", "Si", "C", "C", "C", "C", "C", "C", "C", "Si", "Si", "Si", "Si", "Si", "Si", "Si", "C", "C", "C", "C", "C", "C", "C", "Si", "Si", "Si", "Si", "Si", "Si", "Si", "C", "C", "C", "C", "C", "C", "C", "Si", "Si", "Si", "Si", "Si", "Si", "Si", "C", "C", "C", "C", "C", "C", "C", "Si", "Si", "Si", "Si", "Si", "Si", "Si", "C", "C", "C", "C", "C", "C", "C", "Si", "Si", "Si", "Si", "Si", "Si", "Si", "C", "C", "C", "C", "C", "C", "C", "Si", "Si", "Si", "Si", "Si", "Si", "Si", "C", "C", "C", "C", "C", "C", "C", "Si", "Si", "Si", "Si", "Si", "Si", "Si", "C", "C", "C", "C", "C", "C", "C", "Si", "Si", "Si", "Si", "Si", "Si", "Si", "V", "Si", "Si", "Si", "Si", "Si", "Si", "V", "V", "V", "Si", "Si", "V", "Si", "Si", "V", "Si", "Si", "Si", "Si", "Si", "Si", "Si", "Si", "V", "V", "V", "Si", "Si", "Si", "V", "V", "V", "Si", "Si", "Si", "Si", "Si", "Si", "V", "V", "V", "Si", "Si", "Si", "Si", "Si", "Si", "Si", "Si", "Si", "V", "V", "V", "Si", "Si", "Si", "V", "V", "V", "Si", "Si", "Si"], "cartesian_positions_angstrom": [[-3.758, 1.901, -14.411], [-5.833, 0.037, -14.396], [-6.353, 2.643, -14.339], [-5.341, -2.796, -14.262], [-3.244, -0.759, -14.247], [-2.3, 6.336, -14.253], [-1.118, 0.869, -14.264], [-4.23, 4.599, -14.206], [-1.74, 3.678, -14.2], [-5.896, -1.377, -12.415], [-4.723, 0.954, -12.417], [-7.206, 0.772, -12.272], [-2.244, 0.94, -12.235], [-5.701, 3.526, -12.204], [-3.236, 3.21, -12.173], [-3.518, -1.924, -12.17], [-1.577, 0.879, -10.438], [-6.151, -1.766, -10.424], [-1.537, 6.231, -10.42], [-6.136, 3.558, -10.359], [-3.07, -1.801, -10.346], [-4.607, 0.899, -10.334], [-3.068, 3.547, -10.312], [-6.166, -3.538, -9.851], [-1.537, -0.894, -9.81], [-1.52, 4.44, -9.787], [-4.628, -0.876, -9.767], [-6.139, 1.774, -9.756], [-4.605, 4.436, -9.702], [-3.098, 1.765, -9.698], [-6.164, -3.555, -7.921], [-1.537, -0.889, -7.901], [-1.534, 4.45, -7.882], [-4.618, -0.894, -7.864], [-6.158, 1.78, -7.862], [-4.615, 4.436, -7.838], [-3.072, 1.772, -7.83], [-0.006, 0.006, -7.255], [-4.629, -2.669, -7.245], [-1.531, 2.67, -7.245], [-6.153, 0.002, -7.237], [-3.071, 5.332, -7.239], [-3.076, -0.012, -7.236], [-4.618, 2.659, -7.217], [-4.622, -2.668, -5.347], [-6.154, 0.0, -5.342], [-3.076, -0.005, -5.342], [-4.617, 2.662, -5.332], [-0.005, 0.003, -5.352], [-1.536, 2.667, -5.347], [-3.075, 5.331, -5.344], [-6.156, -3.553, -4.72], [-1.538, 4.442, -4.72], [-4.616, -0.891, -4.722], [-6.158, 1.777, -4.72], [-1.538, -0.888, -4.72], [-3.075, 1.775, -4.722], [-4.617, 4.442, -4.722], [-6.153, -3.553, -2.831], [-1.538, 4.441, -2.831], [-4.615, -0.888, -2.831], [-6.153, 1.776, -2.831], [-1.538, -0.888, -2.831], [-3.077, 1.776, -2.831], [-4.615, 4.441, -2.831], [-1.538, 0.888, -2.204], [-3.077, 3.553, -2.204], [-6.153, -1.776, -2.204], [-1.538, 6.217, -2.204], [-3.077, -1.776, -2.204], [-4.615, 0.888, -2.204], [-6.153, 3.553, -2.204], [-1.538, 0.888, -0.317], [-3.077, 3.553, -0.317], [-6.153, -1.776, -0.317], [-1.538, 6.217, -0.317], [-3.077, -1.776, -0.317], [-4.615, 0.888, -0.317], [-6.153, 3.553, -0.317], [-4.615, -2.664, 0.314], [-6.153, 0.0, 0.314], [-3.077, 0.0, 0.314], [-4.615, 2.664, 0.314], [0.0, 0.0, 0.314], [-1.538, 2.664, 0.314], [-3.077, 5.329, 0.314], [-4.615, -2.664, 2.206], [-6.153, 0.0, 2.206], [-3.077, 0.0, 2.206], [-4.615, 2.664, 2.206], [0.0, 0.0, 2.206], [-1.538, 2.664, 2.206], [-3.077, 5.329, 2.206], [-1.538, 0.888, 2.831], [-3.077, 3.553, 2.831], [-6.153, -1.776, 2.831], [-1.538, 6.217, 2.831], [-3.077, -1.776, 2.831], [-4.615, 0.888, 2.831], [-6.153, 3.553, 2.831], [-1.54, 0.887, 4.721], [-3.074, 3.55, 4.724], [-6.151, -1.771, 4.722], [-1.542, 6.219, 4.724], [-3.078, -1.775, 4.721], [-4.612, 0.889, 4.721], [-6.153, 3.553, 4.716], [-6.154, -3.551, 5.338], [-1.538, 4.442, 5.35], [-4.611, -0.882, 5.352], [-6.153, 1.776, 5.343], [-1.545, -0.887, 5.351], [-3.075, 1.772, 5.355], [-4.614, 4.44, 5.342], [-6.155, -3.553, 7.22], [-6.15, 1.777, 7.229], [-4.615, 4.441, 7.228], [-1.538, 4.443, 7.239], [-1.551, -0.888, 7.251], [-4.608, -0.876, 7.252], [-3.073, 1.769, 7.258], [-4.62, -2.663, 7.84], [-7.691, 2.663, 7.842], [-4.614, 2.669, 7.859], [-1.53, 2.668, 7.87], [-6.158, 0.006, 7.874], [-3.079, 5.323, 7.872], [-3.076, 0.002, 7.905], [-7.687, 2.657, 9.724], [-4.635, -2.666, 9.722], [-1.521, 2.665, 9.758], [-4.616, 2.684, 9.755], [-6.157, 0.01, 9.765], [-3.085, 5.321, 9.762], [-3.076, 0.002, 9.911], [-6.14, -3.588, 10.383], [-4.657, 4.46, 10.386], [-6.147, 1.802, 10.395], [-1.493, -0.912, 10.404], [-4.656, -0.916, 10.404], [-3.067, 1.832, 10.411], [-1.54, 4.44, 10.474], [-3.09, -0.003, 12.584], [-4.133, 5.165, 12.707], [-5.746, 0.925, 12.707], [-0.968, 1.79, 12.706], [-2.141, 6.958, 12.698], [-3.507, 2.617, 12.712], [-5.21, -1.626, 12.72], [-6.19, 3.482, 12.775], [-1.562, 4.416, 12.95], [-3.883, -2.248, 14.764], [-1.857, -0.488, 14.739], [-4.374, 0.444, 14.749], [-2.323, 2.179, 14.812], [-5.919, -4.024, 14.78], [-4.88, 3.034, 14.784], [-6.966, 1.298, 14.813], [-2.904, 4.895, 14.86], [-6.402, -1.404, 14.866], [-4.924, -3.135, 16.859], [-1.842, 5.748, 16.89], [-3.401, 1.299, 16.864], [-5.901, 2.184, 16.871], [-1.302, 3.065, 16.894], [-2.826, -1.373, 16.854], [-0.804, 0.407, 16.849], [-3.889, 3.956, 16.883], [-5.404, -0.472, 16.876], [-2.107, 7.059, 18.942], [-3.636, 2.608, 18.947], [-5.179, -1.831, 18.941], [-6.186, 3.518, 18.946], [-1.569, 4.406, 18.956], [-3.106, -0.036, 18.941], [-4.118, 5.318, 18.941], [-5.65, 0.873, 18.945], [-1.033, 1.751, 18.942], [-5.933, -4.008, 21.015], [-2.864, 4.871, 21.014], [-4.391, 0.433, 21.017], [-3.879, -2.258, 21.019], [-6.952, 1.296, 21.014], [-2.336, 2.184, 21.019], [-4.895, 3.046, 21.015], [-6.435, -1.397, 21.02], [-1.82, -0.503, 21.018], [-4.935, -3.145, 23.088], [-1.845, 5.737, 23.069], [-3.393, 1.313, 23.093], [-5.901, 2.186, 23.084], [-1.285, 3.052, 23.097], [-2.828, -1.379, 23.082], [-0.799, 0.411, 23.091], [-3.882, 3.958, 23.089], [-5.413, -0.484, 23.088], [-2.103, 7.033, 25.125], [-3.636, 2.62, 25.184], [-5.136, -1.84, 25.152], [-6.186, 3.517, 25.179], [-1.592, 4.403, 25.148], [-3.077, -0.041, 25.156], [-4.12, 5.318, 25.157], [-5.679, 0.868, 25.129], [-1.05, 1.759, 25.196]]}, "structure_relaxed_in_r2scan": {"lattice_angstrom": [[-1.538, 7.993, 0.0], [-6.153, -5.329, 0.0], [-0.49, -1.514, 41.599]], "species": ["Si", "Si", "V", "Si", "V", "Si", "Si", "Si", "V", "V", "V", "Si", "Si", "Si", "Si", "Si", "C", "C", "C", "C", "C", "C", "C", "Si", "Si", "Si", "Si", "Si", "Si", "Si", "C", "C", "C", "C", "C", "C", "C", "Si", "Si", "Si", "Si", "Si", "Si", "Si", "C", "C", "C", "C", "C", "C", "C", "Si", "Si", "Si", "Si", "Si", "Si", "Si", "C", "C", "C", "C", "C", "C", "C", "Si", "Si", "Si", "Si", "Si", "Si", "Si", "C", "C", "C", "C", "C", "C", "C", "Si", "Si", "Si", "Si", "Si", "Si", "Si", "C", "C", "C", "C", "C", "C", "C", "Si", "Si", "Si", "Si", "Si", "Si", "Si", "C", "C", "C", "C", "C", "C", "C", "Si", "Si", "Si", "Si", "Si", "Si", "Si", "C", "C", "C", "C", "C", "C", "C", "Si", "Si", "Si", "Si", "Si", "Si", "Si", "C", "C", "C", "C", "C", "C", "C", "Si", "Si", "Si", "Si", "Si", "Si", "Si", "V", "Si", "Si", "Si", "Si", "Si", "Si", "V", "V", "V", "Si", "Si", "V", "Si", "Si", "V", "Si", "Si", "Si", "Si", "Si", "Si", "Si", "Si", "V", "V", "V", "Si", "Si", "Si", "V", "V", "V", "Si", "Si", "Si", "Si", "Si", "Si", "V", "V", "V", "Si", "Si", "Si", "Si", "Si", "Si", "Si", "Si", "Si", "V", "V", "V", "Si", "Si", "Si", "V", "V", "V", "Si", "Si", "Si"], "cartesian_positions_angstrom": [[-3.86, 1.995, -14.402], [-5.933, 0.094, -14.408], [-6.43, 2.679, -14.337], [-5.431, -2.746, -14.271], [-3.311, -0.622, -14.267], [-2.378, 6.396, -14.271], [-1.197, 0.954, -14.264], [-4.338, 4.659, -14.121], [-1.855, 3.794, -14.218], [-5.964, -1.367, -12.385], [-4.714, 0.893, -12.443], [-7.268, 0.754, -12.299], [-2.247, 0.922, -12.208], [-5.634, 3.418, -12.204], [-3.208, 3.207, -12.155], [-3.588, -1.74, -12.144], [-1.57, 0.87, -10.43], [-6.155, -1.775, -10.395], [-1.536, 6.23, -10.431], [-6.122, 3.558, -10.386], [-3.073, -1.802, -10.345], [-4.611, 0.886, -10.315], [-3.063, 3.537, -10.308], [-6.154, -3.55, -9.846], [-1.535, -0.899, -9.802], [-1.521, 4.434, -9.782], [-4.636, -0.88, -9.75], [-6.134, 1.768, -9.758], [-4.6, 4.431, -9.709], [-3.101, 1.758, -9.699], [-6.161, -3.558, -7.915], [-1.531, -0.886, -7.895], [-1.532, 4.454, -7.879], [-4.618, -0.894, -7.851], [-6.16, 1.782, -7.862], [-4.613, 4.439, -7.842], [-3.071, 1.772, -7.83], [-0.002, 0.007, -7.251], [-4.625, -2.67, -7.244], [-1.529, 2.67, -7.25], [-6.152, 0.004, -7.235], [-3.069, 5.336, -7.243], [-3.073, -0.012, -7.237], [-4.617, 2.661, -7.224], [-4.621, -2.669, -5.345], [-6.154, 0.004, -5.339], [-3.073, -0.006, -5.342], [-4.616, 2.664, -5.335], [-0.004, 0.003, -5.349], [-1.533, 2.667, -5.349], [-3.075, 5.332, -5.347], [-6.155, -3.553, -4.72], [-1.538, 4.441, -4.722], [-4.616, -0.89, -4.723], [-6.156, 1.78, -4.721], [-1.536, -0.888, -4.72], [-3.073, 1.774, -4.724], [-4.615, 4.442, -4.723], [-6.153, -3.553, -2.831], [-1.538, 4.441, -2.831], [-4.615, -0.888, -2.831], [-6.153, 1.776, -2.831], [-1.538, -0.888, -2.831], [-3.077, 1.776, -2.831], [-4.615, 4.441, -2.831], [-1.538, 0.888, -2.204], [-3.077, 3.553, -2.204], [-6.153, -1.776, -2.204], [-1.538, 6.217, -2.204], [-3.077, -1.776, -2.204], [-4.615, 0.888, -2.204], [-6.153, 3.553, -2.204], [-1.538, 0.888, -0.317], [-3.077, 3.553, -0.317], [-6.153, -1.776, -0.317], [-1.538, 6.217, -0.317], [-3.077, -1.776, -0.317], [-4.615, 0.888, -0.317], [-6.153, 3.553, -0.317], [-4.615, -2.664, 0.314], [-6.153, 0.0, 0.314], [-3.077, 0.0, 0.314], [-4.615, 2.664, 0.314], [0.0, 0.0, 0.314], [-1.538, 2.664, 0.314], [-3.077, 5.329, 0.314], [-4.615, -2.664, 2.206], [-6.153, 0.0, 2.206], [-3.077, 0.0, 2.206], [-4.615, 2.664, 2.206], [0.0, 0.0, 2.206], [-1.538, 2.664, 2.206], [-3.077, 5.329, 2.206], [-1.538, 0.888, 2.831], [-3.077, 3.553, 2.831], [-6.153, -1.776, 2.831], [-1.538, 6.217, 2.831], [-3.077, -1.776, 2.831], [-4.615, 0.888, 2.831], [-6.153, 3.553, 2.831], [-1.543, 0.888, 4.72], [-3.077, 3.549, 4.727], [-6.152, -1.773, 4.725], [-1.542, 6.22, 4.725], [-3.079, -1.779, 4.719], [-4.616, 0.889, 4.721], [-6.154, 3.553, 4.717], [-6.156, -3.553, 5.336], [-1.539, 4.443, 5.35], [-4.61, -0.884, 5.348], [-6.154, 1.778, 5.344], [-1.548, -0.887, 5.345], [-3.079, 1.771, 5.353], [-4.616, 4.439, 5.344], [-6.158, -3.551, 7.217], [-6.153, 1.779, 7.231], [-4.618, 4.442, 7.232], [-1.537, 4.444, 7.24], [-1.552, -0.887, 7.241], [-4.611, -0.883, 7.25], [-3.08, 1.773, 7.256], [-4.624, -2.669, 7.847], [-7.697, 2.664, 7.836], [-4.62, 2.672, 7.869], [-1.534, 2.666, 7.869], [-6.153, 0.007, 7.879], [-3.08, 5.326, 7.873], [-3.078, 0.002, 7.896], [-7.702, 2.654, 9.712], [-4.639, -2.674, 9.739], [-1.53, 2.665, 9.756], [-4.621, 2.686, 9.77], [-6.148, 0.011, 9.769], [-3.083, 5.326, 9.758], [-3.082, 0.006, 9.878], [-6.165, -3.596, 10.366], [-4.641, 4.472, 10.402], [-6.163, 1.8, 10.405], [-1.507, -0.912, 10.398], [-4.648, -0.92, 10.401], [-3.074, 1.831, 10.417], [-1.536, 4.447, 10.498], [-3.031, -0.045, 12.517], [-4.131, 5.215, 12.698], [-5.73, 0.922, 12.728], [-0.908, 1.57, 12.704], [-2.052, 6.932, 12.653], [-3.406, 2.615, 12.709], [-5.207, -1.534, 12.728], [-6.193, 3.423, 12.756], [-1.506, 4.448, 12.94], [-3.851, -2.274, 14.773], [-1.81, -0.524, 14.73], [-4.324, 0.435, 14.766], [-2.26, 2.178, 14.809], [-5.854, -4.0, 14.801], [-4.833, 3.007, 14.777], [-6.923, 1.29, 14.842], [-2.853, 4.884, 14.86], [-6.384, -1.427, 14.886], [-4.887, -3.139, 16.888], [-1.824, 5.73, 16.91], [-3.362, 1.283, 16.88], [-5.84, 2.168, 16.889], [-1.239, 3.034, 16.914], [-2.772, -1.377, 16.865], [-0.759, 0.387, 16.869], [-3.848, 3.94, 16.894], [-5.352, -0.478, 16.897], [-2.072, 7.032, 18.973], [-3.598, 2.583, 18.976], [-5.143, -1.849, 18.976], [-6.136, 3.508, 18.964], [-1.533, 4.387, 18.975], [-3.066, -0.051, 18.964], [-4.072, 5.316, 18.966], [-5.604, 0.873, 18.978], [-0.987, 1.742, 18.975], [-5.89, -4.005, 21.058], [-2.821, 4.877, 21.052], [-4.35, 0.44, 21.063], [-3.84, -2.272, 21.07], [-6.913, 1.287, 21.065], [-2.299, 2.18, 21.076], [-4.859, 3.022, 21.051], [-6.397, -1.42, 21.061], [-1.779, -0.528, 21.06], [-4.911, -3.153, 23.153], [-1.815, 5.73, 23.121], [-3.365, 1.305, 23.161], [-5.846, 2.174, 23.136], [-1.231, 3.035, 23.153], [-2.777, -1.394, 23.135], [-0.756, 0.4, 23.149], [-3.833, 3.943, 23.138], [-5.374, -0.498, 23.143], [-2.064, 7.001, 25.184], [-3.622, 2.602, 25.265], [-5.094, -1.854, 25.215], [-6.144, 3.489, 25.258], [-1.565, 4.399, 25.207], [-3.029, -0.066, 25.239], [-4.068, 5.318, 25.207], [-5.623, 0.874, 25.191], [-1.017, 1.739, 25.259]]}}], "notes_on_the_results": {"notes": ["the search could add or remove atoms at the chemical potentials given, as if from a reservoir, and the interface energy includes what that gained; had the two crystals been their only source, with pure elements left over, the same cells would give 2.54 J/m², or less if those elements reacted in turn"]}, "run_times": ["structure search with the learned potential PET-MAD, 3 runs (205 to 257 atoms): 1,570 to 2,211 s each on 16 vCPUs (AMD EPYC).", "r²SCAN relaxation in our DFT code, 3 runs (205 to 257 atoms): 133 to 312 s each on 16 vCPUs (AMD EPYC).", "r²SCAN single point in our DFT code (257 atoms): 1,348 s on 16 vCPUs (AMD EPYC).", "r²SCAN single point in our DFT code, 2 runs (205 atoms): 151 to 221 s each on 16 vCPUs (AMD EPYC)."]}